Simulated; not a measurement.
{"material": "amorphous Ta₇₀Hf₂₂Nb₈ oxide", "family": "optical oxide films and glasses", "design": {"base": "Ta", "second": "Hf", "second_percent": 22, "third": "Nb", "third_percent": 8, "fourth": null, "fourth_percent": 0}, "nominal_atomic_percent": {"Hf": 6.49, "Nb": 2.36, "O": 70.5, "Ta": 20.65}, "method": "The learned potential PET-MAD-S 1.6 cooled 6 melts of about 100 atoms (starting temperature 4300 to 4500 K) at 94 to 99 K/ps, with its pressure corrected to DFT's, to 45% of their starting temperature, and then to 300 K in a few ps. r²SCAN+rVV10 then relaxed each glass's atoms and volume at 0 K. Springs kept the hot anions from pairing. So fast a quench leaves more disorder than a real glass has, and the composition may really crystallise or unmix. VASP then calculated the cells in r²SCAN+rVV10 at one k-point, without spin. A cell counts as relaxed if no force is over 0.15 eV/Å. A learned potential proposes how the ions follow a strain or a field, and directions in which it slides are pinned. That can leave one cell's modulus a fifth too high. The moduli are Voigt's averages, an upper bound. Neighbours are counted within 1.32 times the cation's usual distance to its three nearest anions, and their means are over the cations. The mean bond length averages each kind of bond's median. The formation energy is from the elements' crystals and molecules, whose runs had their own cutoff and k-meshes, with no correction. The electrons' responses are plain r²SCAN's. The spectrum is of independent electrons on a finer mesh, with the empty bands raised by HSE06's shift. Tauc's line is fitted where α is 30,000 to 200,000 per cm, and no gap is given where it ends well below the cells' lowest transitions. The index is at 633 nm, from ε∞ in a finite field, with that spectrum's dispersion.", "check_against_measurements": {"summary": "Against measurements on dense films and bulk glasses of oxides and oxynitrides, this method's mean error, and its root-mean-square error in a change, were: density 1% low and 5% (45 cases); Young's modulus 18% low and 21% (29 cases); index 1% high and 3% (34 cases); dielectric constant κ 3% low and 37% (76 cases); Tauc gap 13% low and 23% (31 cases, and 1 with no value). Over amorphous materials of all sorts, they were 1% high and 2% for 50 bond lengths, and 1% high and 13% for 53 coordination numbers. No formation energy or thermal conductivity was compared.", "properties": {"density": {"bar": "met", "least_change_taken_as_resolved": "12%"}, "Young's modulus": {"bar": "missed, with an error in a change of 21% (23% among films), against a bar of 11% and 64% for predicting no change", "least_change_taken_as_resolved": "26%"}, "refractive index": {"bar": "missed, with an error in a change of 4.1% among films, against a bar of 3.5% and 19% for predicting no change", "least_change_taken_as_resolved": "7%"}, "dielectric constant κ": {"bar": "missed, with an error in a change of 37% (45% among films), against a bar of 15% and 90% for predicting no change", "least_change_taken_as_resolved": "57%"}, "Tauc gap": {"bar": "missed, with an error in a change of 23%, against a bar of 9% and 39% for predicting no change", "least_change_taken_as_resolved": "26%"}, "mean bond length": {"bar": "missed, with an error in a change of 2.7% among films, against a bar of 2% and 22% for predicting no change", "least_change_taken_as_resolved": "4%"}, "mean coordination number": {"bar": "missed, with an error in a change of 13% (15% among films), against a bar of 10% and 69% for predicting no change", "least_change_taken_as_resolved": "17%"}}}, "density_g_per_cm3": {"mean": 7.512, "standard_error": 0.092, "cells": 6}, "youngs_modulus_gpa": {"mean": 92.363, "standard_error": 3.967, "cells": 6}, "refractive_index": {"mean": 2.098, "standard_error": 0.009, "cells": 4}, "static_dielectric_constant": {"mean": 18.307, "standard_error": 0.421, "cells": 4}, "tauc_gap_ev": {"mean": 4.637, "standard_error": 0.04, "cells": 4}, "mean_coordination": {"mean": 5.689, "standard_error": 0.064, "cells": 6}, "mean_bond_length_angstrom": {"mean": 1.99, "standard_error": 0.005, "cells": 6}, "formation_energy_ev_per_atom": {"mean": -3.137, "standard_error": 0.006, "cells": 6}, "reuss_lower_bound_on_youngs_modulus_gpa": 79.97, "neighbours": {"Hf": {"O": {"number": 6.256, "median_distance_angstrom": 2.093}}, "Nb": {"O": {"number": 5.571, "median_distance_angstrom": 1.967}}, "O": {"Hf": {"number": 0.577, "median_distance_angstrom": 2.093}, "Nb": {"number": 0.184, "median_distance_angstrom": 1.967}, "Ta": {"number": 1.619, "median_distance_angstrom": 1.956}}, "Ta": {"O": {"number": 5.524, "median_distance_angstrom": 1.956}}}, "spectrum": {"note": "Near and below the gap it includes the defect states that so fast a quench leaves.", "photon_energy_ev": [3.6, 4.1, 4.6, 5.1, 5.6, 6.1, 6.6, 7.1, 7.6], "epsilon_2": [0.0, 0.0, 0.041, 0.508, 2.063, 3.943, 5.077, 5.423, 5.266]}, "notes_on_the_results": {"remarks": ["HSE06's highest filled and lowest empty levels at Γ, which may be a defect's, lie 4.24, 4.68, 4.78, 4.52 eV apart in the cells. It puts the six levels on each side of the gap 1.07 eV further apart, on average, than r²SCAN does.", "Tauc's line is fitted to the cells' mean r²SCAN spectrum of independent electrons, raised by that much, where α is 30,000 to 200,000 cm⁻¹. α first reaches 10,000 cm⁻¹ at 4.75 eV and 100,000 cm⁻¹ at 5.35 eV.", "The cells' own indices are 2.094, 2.085, 2.125, 2.086, and those cells' mean density is 7.577 g/cm³."]}, "run_times": ["melt and quench on the learned potential PET-MAD-S 1.6 (with VASP's single points, to correct its pressure), 6 runs (98 to 102 atoms): 5,066 to 7,102 s each on 4 vCPUs (AMD EPYC).", "r²SCAN+rVV10 relaxation in VASP, 6 runs (98 to 102 atoms): 432 to 2,226 s each on 16 vCPUs (AMD EPYC, Intel Xeon).", "r²SCAN response to a field in VASP, 4 runs (98 to 102 atoms): 1,561 to 3,405 s each on 16 vCPUs (AMD EPYC, Intel Xeon).", "r²SCAN response to a field in VASP (again, by damped steps, as the Born charges had missed their sum rule) (98 atoms): 2,816 s on 16 vCPUs (Intel Xeon).", "r²SCAN+rVV10 force constants in VASP, 4 runs (98 to 102 atoms): 712 to 918 s each on 16 vCPUs (AMD EPYC, Intel Xeon).", "r²SCAN+rVV10 elastic constants in VASP, 6 runs (98 to 102 atoms): 913 to 2,507 s each on 16 vCPUs (AMD EPYC, Intel Xeon).", "HSE06 levels in VASP, 4 runs (98 to 102 atoms): 233 to 350 s each on 16 vCPUs (Intel Xeon).", "r²SCAN optical spectrum in VASP, 4 runs (98 to 102 atoms): 482 to 874 s each on 16 vCPUs (AMD EPYC, Intel Xeon)."]}